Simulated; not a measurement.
{"title": "On LiF(100), HCOOH hands one HCOO to one Li atom, and leaves with one of the surface's halogen atoms", "sort": "barrier of a ligand exchange", "process": "A model of a step in thermal atomic layer etching. Materials and reagents are varied systematically, so this pair needn't be a known or workable etch.", "equation": "F* + HCOOH → HCOO* + HF", "notation": "A star marks what is bound to the surface. Each gas is the one written molecule, though some would condense or form dimers, as those of Al and Ga do strongly.", "surface": "LiF(100). The reacting atom is one of the top Li atoms, chosen for its low coordination. It starts with 5 F as neighbours, of which no F is terminal. Only paths that hand the ligand to that atom were searched.", "series": [{"series": "On fluorides and fluorinated surfaces, HCOOH hands one HCOO to a metal atom, and leaves with one of the surface's halogen atoms", "what_changes": "the surface", "here": "LiF(100)"}, {"series": "On LiF(100), HL hands one L to one Li atom, and leaves with one of the surface's halogen atoms", "what_changes": "the ligand L", "here": "HCOO"}], "method": {"slab": "The slab was cut from the crystal, at r²SCAN+rVV10's lattice, as a stoichiometric and nonpolar one whose ending the learned potential PET-MAD chose. Both its sides were relaxed in r²SCAN+rVV10 before its lowest atoms were held. For this record DFT relaxed all but the 60 held atoms of the slab's 150 (Li₇₅F₇₅), in a periodic cell of 11.58 by 11.58 Å at 118° (1.18 nm²) that is 25 Å high.", "dft": "Plane-wave PAW DFT, with a cutoff of 570 eV (around which the plane waves fade out), the Γ point alone, Gaussian smearing of 0.02 eV and a dipole correction. Each gas is one molecule in a box, at the same cutoff. Structures were converged on r²SCAN+rVV10's own forces, to 0.03 eV/Å unless a doubt says otherwise, by our optimiser, in which a learned potential only chooses the next point. Each energy is then a single point with a search for lower electronic states, magnetic ones included. The values in HSE06-D3(BJ), rev-vdW-DF2, RPBE and ωB97M-V are such single points on r²SCAN+rVV10's structures, and not those methods' own minima or saddles. RPBE has no dispersion term, so can put a state that dispersion binds, as it does a large adsorbed molecule, far too high.", "search": "Paths were searched with the potential PET-MAD (PET-MAD-S 1.6, learned from r²SCAN without spin), with D3(BJ) added. From 32 choices of reacting atoms it relaxed 203 poses with the bonds half made, tried to climb from 37 of them to saddles, and drove the bonds from 20 other starts, and found 7 paths, repeats included. The choices were of these sorts: H goes to a bridging F of the same Li atom; H goes to a bridging F that isn't bonded to that Li atom. 3 of the lowest paths were then tried in DFT. The record gives one that runs downhill from the gas if there is one, and otherwise the lowest, preferring those without side reactions. A lower path, or another reaction altogether, may exist. Any barrier between the gas and the path's start wasn't searched for in DFT. Where a path's products lie above its saddle, it was ranked mostly by their energy in the potential. The potential also searched for deeper bound states, from about 30 starts in which the ligand had already passed. By the potential, none was deep enough for its rise to the products to exceed the path's largest.", "zero_point_terms": "They are harmonic, from the vibrations of 10 atoms at and around the reacting bonds, with all the others held. None is given for a value whose free molecule isn't wholly among those atoms.", "warnings": "The optimiser's points go through the program's interface for dynamics, which can warn of a trajectory's energy whenever the search jumps to an unrelated structure. A real change of electronic state at a given structure shows against its single point, and is then listed as a doubt."}, "known_errors": ["This sort missed our check against the temperatures at which chlorosilanes begin to exchange Cl for F on fluoride powders, which tests only an order. Over 14 cases, the path's highest point over the free reagent in r²SCAN+rVV10 put 16 of 22 like pairs (73%) in the measured order, where the mark was 75% and chance gives 50%. No other reagent or sort of surface was tested. Si(CH₃)₄, which doesn't react, lay above SiCl₄ on 5 of the 5 fluorides that have both values, where the mark was 5 of 6. No single step's measured barrier was found.", "A search with twice the effort and another seed led DFT to a highest saddle or a product over 0.1 eV lower in 8 of 28 repeated cases (by up to 1.19 eV), and to another sort of outcome in 3. On bare oxides alone, it found a lower one in 4 of 7. A finer k-mesh changed 14 cases' energies by 0.003 eV on average (0.4% of their mean size), and by at most 0.01.", "Molecules and crystals passed our check of the changes between like cases, against measured or tabulated enthalpies, which include the vibrations that these energies lack. r²SCAN+rVV10's mean errors, with their shares of the enthalpies' mean size, were 0.17 eV (5%) for 19 sublimations of halides, 0.10 eV (9%) for 13 gaseous dimers and adducts, 0.31 eV (33%) for 9 gas reactions that each exchange two to four F for Cl (half of it from InF₃ alone) and 0.33 eV (35%) for 4 reactions that form gaseous acetylacetonates. In the first two groups its values mostly lie above the enthalpies. On r²SCAN+rVV10's structures the four shares were 4, 8, 50 and 52% in HSE06-D3(BJ); 11, 10, 39 and 46% in rev-vdW-DF2; 43, 42, 41 and 53% in RPBE; 4, 5, 35 and 24% in ωB97M-V.", "Energies are electronic ones, extrapolated to no smearing, with no zero-point, thermal or entropy terms and no spin–orbit coupling. They hold for this slab and coverage, and the slab's size wasn't varied for this case."], "doubts": ["Some of these results are doubtful; see the notes after them."], "reacting_bonds": {"site_and_mechanism": "H goes to a bridging F that isn't bonded to that Li atom", "bonds_to_form": ["O154–Li52", "H151–F121"], "bonds_to_break": ["H151–O152"], "bonds_free_to_break_or_stay": ["F121–Li46", "F121–Li47", "F121–Li48", "F121–Li49", "F121–Li53"]}, "outcome": "No saddle was found on this path. The atoms were dragged into the product's bonding, and fell out of it when they were let go. So as far as it was followed, the step needs only the rise to the products apart. The rest of the way to the gas wasn't calculated.", "values": [{"quantity": "rise with no saddle", "definition": "The energy of the products apart less that of the path's start. r²SCAN+rVV10 found no saddle on the way. The other methods didn't test for one.", "eV": {"r²SCAN+rVV10": 1.25, "HSE06-D3(BJ)": 1.16, "rev-vdW-DF2": 1.18, "RPBE": 1.03, "ωB97M-V": 1.16}, "agreement": "The slab's 4 methods with dispersion span 0.09 eV, or 7% of r²SCAN+rVV10's value.", "zero_point_term_to_add_eV": {"r²SCAN+rVV10": -0.12}}, {"quantity": "adsorption energy", "definition": "The energy of the path's start less that of the reactants apart. It's negative where the gas binds, before it reacts. Only places near the reacting sites were searched.", "eV": {"r²SCAN+rVV10": -0.66, "HSE06-D3(BJ)": -0.67, "rev-vdW-DF2": -0.56, "RPBE": -0.19, "ωB97M-V": -0.58}, "agreement": "The slab's 4 methods with dispersion agree on the sign, and span 0.11 eV, or 17% of r²SCAN+rVV10's value. RPBE, without dispersion, has the same sign as r²SCAN+rVV10."}, {"quantity": "reaction energy", "definition": "The energy of the products apart less that of the reactants apart. It's negative where the step releases energy. The surface after was relaxed from this path's end, and may not be in its lowest form.", "eV": {"r²SCAN+rVV10": 0.59, "HSE06-D3(BJ)": 0.49, "rev-vdW-DF2": 0.63, "RPBE": 0.84, "ωB97M-V": 0.58}, "agreement": "The slab's 4 methods with dispersion agree on the sign, and span 0.14 eV, or 24% of r²SCAN+rVV10's value. RPBE, without dispersion, has the same sign as r²SCAN+rVV10."}], "notes": ["Once the gas had left, the ligand moved to another atom, from Li52 to Li46, Li47, Li49 and Li53.", "DFT also converged a saddle of a proposed path, at +0.99 eV from the reactants apart, which isn't on the path that is given."], "states": {"about": "All of these are r²SCAN+rVV10's, unless a key names another method. An atom's number is its place in the cell, and a bonded neighbour is any atom within about 1.3 times the sum of the covalent radii, which at a saddle can be a mere contact. Energies count from the surface before the step, with any arriving gas far away. Stiff vibrations are the harmonic ones above 1300 cm⁻¹, of the atoms around the reacting bonds alone. A slab's gap and edges are those of the whole thin slab at its k-points, surface states and underside included, so they aren't the material's own. Where a molecule has no bound empty level, its LUMO is a state of its box. The dipole is the whole cell's, and is positive where its positive end is on top.", "in_order": [{"state": "the surface before the step", "is": "a minimum", "lengths_Å": {"F121–Li46": 1.99, "F121–Li47": 1.98, "F121–Li48": 2.0, "F121–Li49": 1.99, "F121–Li53": 1.99}, "bonded_neighbours_Å": {"Li46": "F107 1.95, F124 1.98, F130 1.99, F121 1.99, F135 1.99", "Li47": "F106 1.95, F121 1.98, F130 1.99, F132 1.99, F127 1.99", "Li48": "F108 1.99, F109 1.99, F107 1.99, F106 1.99, F76 2.00, F121 2.00", "Li49": "F108 1.95, F127 1.99, F134 1.99, F121 1.99, F126 1.99", "Li52": "F110 1.95, F129 1.99, F124 1.99, F122 1.99, F123 1.99", "Li53": "F109 1.95, F124 1.99, F126 1.99, F121 1.99, F123 1.99", "F121": "Li47 1.98, Li49 1.99, Li46 1.99, Li53 1.99, Li48 2.00"}, "bader_charges_e": {"Li46": 0.92, "Li47": 0.92, "Li48": 0.91, "Li49": 0.92, "Li52": 0.92, "Li53": 0.92, "F121": -0.91}, "gap_eV": {"r²SCAN+rVV10": 7.77, "HSE06-D3(BJ)": 8.75}, "band_edges_from_the_vacuum_eV": {"r²SCAN+rVV10": {"highest_filled": -8.18, "lowest_empty": -0.41}, "HSE06-D3(BJ)": {"highest_filled": -9.27, "lowest_empty": -0.53}}, "dipole_e_Å": -0.02}, {"state": "the arriving gas", "is": "a molecule of CH₂O₂", "lengths_Å": {"H151–O152": 0.97}, "stiff_vibrations_per_cm": [3709], "bonded_neighbours_Å": {"H151": "O152 0.97", "O152": "H151 0.97, C153 1.34", "O154": "C153 1.20"}, "bader_charges_e": {"H151": 0.59, "O152": -1.15, "O154": -1.21}, "homo_lumo_gap_eV": {"r²SCAN+rVV10": 6.06, "HSE06-D3(BJ)": 7.47}}, {"state": "the path's start", "is": "a minimum", "energy_eV": -0.66, "lengths_Å": {"O154–Li52": 3.49, "H151–F121": 1.55, "H151–O152": 1.01, "F121–Li46": 2.07, "F121–Li47": 2.01, "F121–Li48": 2.12, "F121–Li49": 2.04, "F121–Li53": 2.15}, "stiff_vibrations_per_cm": [1427, 3018], "bonded_neighbours_Å": {"Li46": "F107 1.92, F135 1.93, F124 1.97, F130 1.99, F121 2.07", "Li47": "F106 1.92, F132 1.93, F127 1.98, F130 1.99, F121 2.01", "Li48": "F109 1.95, F108 1.98, F107 1.98, F76 1.99, F106 2.00, F121 2.12", "Li49": "F108 1.93, F134 1.94, F126 1.98, F127 1.99, F121 2.04", "Li52": "F110 1.96, F123 1.98, F129 1.99, F122 1.99, F124 2.00", "Li53": "F123 1.93, F126 2.00, F124 2.04, F121 2.15, F109 2.16, O154 2.06", "F121": "Li47 2.01, Li49 2.04, Li46 2.07, Li48 2.12, Li53 2.15", "H151": "O152 1.01", "O152": "H151 1.01, C153 1.32", "O154": "C153 1.21, Li53 2.06"}, "bader_charges_e": {"Li46": 0.91, "Li47": 0.91, "Li48": 0.91, "Li49": 0.92, "Li52": 0.92, "Li53": 0.92, "F121": -0.89, "H151": 0.65, "O152": -1.22, "O154": -1.25, "sum over the atoms from the gas": -0.04}, "gap_eV": {"r²SCAN+rVV10": 6.17, "HSE06-D3(BJ)": 7.58}, "dipole_e_Å": 0.02, "other_bonds_since_the_reactants": "Li53–O154 formed"}, {"state": "the path's end", "is": "no minimum, but the point to which the atoms were dragged", "energy_eV": 0.08, "lengths_Å": {"O154–Li52": 2.12, "H151–F121": 1.11, "H151–O152": 1.3, "F121–Li46": 2.22, "F121–Li47": 2.18, "F121–Li48": 2.53, "F121–Li49": 2.14, "F121–Li53": 2.21}, "other_bonds_since_the_reactants": "Li53–O154 formed, and Li52–F110 parted"}, {"state": "the surface after the step", "is": "a minimum", "lengths_Å": {"O154–Li52": 3.87}, "bonded_neighbours_Å": {"Li46": "F135 1.91, F107 1.93, F124 1.99, F130 2.01, O152 2.15", "Li47": "F132 1.92, F106 1.95, F130 2.02, F127 2.02, O152 2.01", "Li48": "F76 1.93, F109 1.95, F108 1.96, F107 1.97, F106 1.98", "Li49": "F134 1.91, F108 1.93, F126 1.99, F127 2.01, O152 2.15", "Li52": "F110 1.97, F129 1.98, F122 1.98, F124 1.98, F123 2.00", "Li53": "F123 1.89, F126 2.03, F124 2.04, F109 2.15, O154 2.03, O152 2.27, C153 2.42", "O152": "C153 1.30, Li47 2.01, Li49 2.15, Li46 2.15, Li53 2.27", "O154": "C153 1.22, Li53 2.03"}, "bader_charges_e": {"Li46": 0.91, "Li47": 0.91, "Li48": 0.91, "Li49": 0.91, "Li52": 0.92, "Li53": 0.91, "O152": -1.38, "O154": -1.26}, "gap_eV": {"r²SCAN+rVV10": 5.94, "HSE06-D3(BJ)": 6.89}, "band_edges_from_the_vacuum_eV": {"r²SCAN+rVV10": {"highest_filled": -6.87, "lowest_empty": -0.93}, "HSE06-D3(BJ)": {"highest_filled": -7.8, "lowest_empty": -0.9}}, "dipole_e_Å": -0.27, "other_bonds_since_the_reactants": "Li46–O152, Li47–O152, Li49–O152, Li53–O152, Li53–C153 and Li53–O154 formed"}, {"state": "the leaving gas", "is": "a molecule of HF", "lengths_Å": {"H151–F121": 0.92}, "stiff_vibrations_per_cm": [4093], "bonded_neighbours_Å": {"F121": "H151 0.92", "H151": "F121 0.92"}, "bader_charges_e": {"F121": -0.72, "H151": 0.72}, "homo_lumo_gap_eV": {"r²SCAN+rVV10": 9.74, "HSE06-D3(BJ)": 10.74}}]}, "structures": {"about": "Positions in Å of the reacting groups and the atoms that hold them, with the vacuum along +z. The minima and saddles are r²SCAN+rVV10's. The slab is periodic in its plane, so two bonded atoms may be printed a cell apart.", "the path's start": "Li46 9.23 3.81 13.90; Li47 9.94 0.98 13.91; Li48 8.16 2.05 11.98; Li49 7.12 0.30 13.92; Li52 5.79 5.79 13.94; Li53 6.37 3.11 14.16; F76 8.18 2.04 10.00; F106 9.87 1.03 11.98; F107 9.20 3.74 11.99; F108 7.16 0.35 11.99; F109 6.48 3.06 12.00; F110 5.79 5.80 11.98; F121 8.22 2.01 14.10; F122 6.81 7.50 13.99; F123 4.73 4.11 13.95; F124 7.52 4.78 13.98; F126 5.45 1.34 13.98; F127 8.86 -0.68 13.99; F129 4.09 6.82 13.98; F130 10.90 2.72 13.99; F132 11.59 0.00 13.98; F134 6.13 -1.37 13.99; F135 10.23 5.46 13.98; H151 8.32 2.17 15.63; O152 8.35 2.32 16.63; C153 7.23 2.91 16.97; O154 6.33 3.20 16.22; H155 7.19 3.10 18.05", "the surface after the step": "Li46 9.25 3.83 13.93; Li47 9.95 0.98 13.96; Li48 8.16 2.06 11.92; Li49 7.11 0.26 13.93; Li52 5.80 5.80 13.94; Li53 6.34 3.14 14.15; F76 8.18 2.04 9.99; F106 9.86 1.04 12.01; F107 9.19 3.72 12.00; F108 7.17 0.36 12.00; F109 6.49 3.06 12.01; F110 5.79 5.79 11.97; F122 6.81 7.51 13.98; F123 4.74 4.11 13.97; F124 7.51 4.80 13.96; F126 5.43 1.33 13.96; F127 8.86 -0.72 13.98; F129 4.09 6.81 13.98; F130 10.94 2.74 13.98; F132 11.59 0.00 13.99; F134 6.13 -1.38 13.98; F135 10.24 5.47 13.98; O152 8.28 1.98 14.44; C153 7.96 2.18 15.68; O154 6.96 2.78 16.06; H155 8.66 1.76 16.43"}, "notes_on_the_results": {"doubts": ["Another proposed path, which might be lower, came to nothing in DFT. It reacted in another way first.", "The path was followed only to where the leaving halogen is still bonded to the surface, so a saddle may follow, and the rise may be larger."]}, "run_times": ["search for a molecule's low forms with the learned potential OrbMol-v2, 2 runs (2 to 5 atoms): 11 to 16 s each on 8 vCPUs (AMD EPYC).", "search for the step's paths with the learned potential PET-MAD and D3(BJ) (155 atoms): 6,496 s on 16 vCPUs (AMD EPYC).", "r²SCAN+rVV10 relaxation, with the learned potential PET-MAD choosing the steps, 8 runs (150 to 155 atoms): 24 to 145 s each on 16 vCPUs (AMD EPYC, Intel Xeon).", "r²SCAN+rVV10 single point, with a search for lower electronic states, 10 runs (150 to 155 atoms): 33 to 139 s each on 16 vCPUs (AMD EPYC, Intel Xeon, Intel Xeon 6975P-C).", "r²SCAN+rVV10 relaxation of a molecule in the DFT code, with the learned potential PET-MAD choosing the steps, 3 runs (2 to 5 atoms): 15 to 20 s each on 8 vCPUs (AMD EPYC).", "r²SCAN+rVV10 single point of a molecule in the DFT code, with a search for lower electronic states, 5 runs (2 to 5 atoms): 13 to 40 s each on 8 vCPUs (AMD EPYC).", "r²SCAN+rVV10 search for saddles and their ends in the DFT code, with the learned potential PET-MAD choosing the steps (155 atoms): 4,500 s on 16 vCPUs (Intel Xeon).", "rev-vdW-DF2 single point of a molecule in the DFT code, with a search for lower electronic states, 4 runs (2 to 5 atoms): 14 to 31 s each on 8 vCPUs (AMD EPYC).", "RPBE single point of a molecule in the DFT code, with a search for lower electronic states, 4 runs (2 to 5 atoms): 8 to 21 s each on 8 vCPUs (AMD EPYC).", "HSE06-D3(BJ) single point of a molecule in the DFT code, with a search for lower electronic states, 4 runs (2 to 5 atoms): 13 to 81 s each on 8 vCPUs (AMD EPYC, Intel Xeon).", "ωB97M-V single point of a molecule in the DFT code, with a search for lower electronic states, 4 runs (2 to 5 atoms): 36 to 93 s each on 8 vCPUs (AMD EPYC).", "rev-vdW-DF2 single point, with a search for lower electronic states, 3 runs (150 to 153 atoms): 28 to 48 s each on 16 vCPUs (AMD EPYC).", "RPBE single point, with a search for lower electronic states, 3 runs (150 to 153 atoms): 17 to 55 s each on 16 vCPUs (AMD EPYC, Intel Xeon).", "HSE06-D3(BJ) single point, with a search for lower electronic states (150 atoms): 15 s on one H100.", "ωB97M-V single point, with a search for lower electronic states (150 atoms): 19 s on one H100.", "rev-vdW-DF2 single points on 2 structures in the DFT code, with a search for lower electronic states (155 atoms): 83 s on 16 vCPUs (AMD EPYC).", "RPBE single points on 2 structures in the DFT code, with a search for lower electronic states (155 atoms): 160 s on 16 vCPUs (Intel Xeon).", "HSE06-D3(BJ) single points on 2 structures in the DFT code, with a search for lower electronic states (155 atoms): 30 s on one H100.", "ωB97M-V single points on 2 structures in the DFT code, with a search for lower electronic states (155 atoms): 59 s on one H100.", "r²SCAN+rVV10 force constants by finite differences in the DFT code, 3 runs (150 to 155 atoms): 323 to 654 s each on 16 vCPUs (AMD EPYC, Intel Xeon).", "r²SCAN+rVV10 force constants by finite differences in the DFT code, 2 runs (2 to 5 atoms): 41 to 187 s each on 8 vCPUs (AMD EPYC, Intel Xeon).", "search for bound states with the learned potential PET-MAD and D3(BJ) (155 atoms): 241 s on 16 vCPUs (Intel Xeon).", "HSE06-D3(BJ) single point, with a search for lower electronic states (150 atoms): 21 s on one H200.", "ωB97M-V single point, with a search for lower electronic states (150 atoms): 25 s on one H200.", "search for low forms with the learned potential PET-MAD and D3(BJ) (153 atoms): 1,941 s on 16 vCPUs (AMD EPYC).", "HSE06-D3(BJ) single point, with a search for lower electronic states (153 atoms): 452 s on 16 vCPUs (Intel Xeon Platinum 8259CL).", "ωB97M-V single point, with a search for lower electronic states (153 atoms): 1,611 s on 16 vCPUs (Intel Xeon).", "r²SCAN+rVV10 relaxation of a molecule in the DFT code, with the learned potential OrbMol-v2 choosing the steps, 2 runs (2 to 5 atoms): 12 to 16 s each on 16 vCPUs (AMD EPYC)."]}